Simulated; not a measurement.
{"formula": "NdCuAl3", "space_group": "I4mm", "property": "electron–phonon coupling and superconductivity", "method": {"name": "Harmonic phonons and their coupling to the electrons by linear response in r²SCAN, without spin–orbit coupling, and then the isotropic Eliashberg equations, with an assumed μ* of 0.13, the conventional value (arXiv:cond-mat/9604124), which we take at the phonons' root mean square energy", "program": "our DFT code", "known_error": "In our tests on 39 superconductors it gave 0.3 to 5.5 times the measured transition temperature, and typically 1.3 times, on 20 its λ was typically 1.5 times the value inferred from experiment, and a few metals that hardly superconduct, or don't, got transitions of up to 12 K, but no crystal in those tests has 4f moments."}, "notes": ["The mesh of phonons stands for a supercell 12 Å wide. The electrons' smearing of 0.4 eV, with which the phonons were calculated, can hide a weak charge-density wave. For the sums over the Fermi surface, the phonons and their coupling were interpolated onto a much denser mesh.", "The 4f moments of Nd, which would break the pairs and could remove any transition, are left out.", "A transition temperature of zero means that none was found down to 0.1 K.", "The remaining notes are on the crystal's structure and ground state.", "Nd is calculated as trivalent, with its 4f electrons held in the core, so their moment and levels are left out. Its PAW file is pslibrary's, regenerated with an added f projector that was set by agreement with VASP."], "structure": {"cell": {"a": 4.222, "c": 10.583}, "sites": [["Nd", "2a", 0, 0, 0], ["Cu", "2a", 0, 0, 0.3672], ["Al", "2a", 0, 0, 0.5921], ["Al", "4b", 0, 0.5, 0.2508]], "relaxed_in": "r²SCAN", "starting_structure": "a calculated one from the Materials Project"}, "values": {"electron_phonon_coupling_lambda": 0.21, "lambda_by_the_element_that_moves": {"Nd": 0.06, "Cu": 0.04, "Al": 0.1}, "three_lowest_branches_share_of_lambda_percent": 34, "most_strongly_coupled_share_of_the_zone_that_gives_half_of_lambda_percent": 39, "superconducting_temperature_without_4f_moments_K": 0.0, "superconducting_temperature_at_other_mu_star_without_4f_moments_K": {"0.10": 0, "0.16": 0}, "superconducting_temperature_anisotropic_without_4f_moments_K": 0.0, "sommerfeld_coefficient_with_phonon_enhancement_mJ_per_K2_per_mol_of_formula_units": 3.4, "states_of_both_spins_at_fermi_level_per_eV_per_atom": 0.24, "plasma_energy_eV": 4.6, "root_mean_square_fermi_speed_1e6_m_per_s": 0.8, "coupling_weighted_logarithmic_mean_phonon_energy_meV": 19, "coupling_weighted_root_mean_square_phonon_energy_meV": 24, "lambda_times_mean_square_phonon_energy_meV2": 120, "phonon_energy_below_which_half_of_lambda_lies_meV": 16, "highest_phonon_energy_meV": 44}, "ground_state": {"method": "r²SCAN", "program": "our DFT code", "energy_above_hull_meV_per_atom": 0, "magnetic_order_without_4f_moments": "none"}, "notes_on_the_results": {"notes": ["With an eighth of the points on the mesh for the Fermi surface, λ comes out within 1%. The full mesh's density of states is within 3% of the converged one. The phonons' own mesh wasn't refined. At q = (0.5, 0, 0.5) in the reciprocal axes of the cell that is given, where a distortion would double the primitive cell, the phonons are merely interpolated, so an instability there could be missed."]}, "run_times": {"this_property": ["Our DFT code, r²SCAN single point, 2 runs (5 atoms): 6 s (128 k-points) and 9 s (972 k-points) on 4 vCPUs (AMD EPYC).", "Our DFT code, r²SCAN relaxation (5 atoms, 400 k-points, 4 steps): 10 s on 4 vCPUs (AMD EPYC).", "Our DFT code, r²SCAN DFPT electron–phonon coupling with its ground state, Boltzmann resistivity and Eliashberg equations (5 atoms, 432 k-points, 16-point q-mesh, 8,192-point fine k- and q-mesh): 34 min on 16 vCPUs (AMD EPYC).", "Together these used 9.2 vCPU-hours."]}}